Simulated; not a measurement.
{"formula": "ScTi2Co3", "space_group": "P4/mmm", "property": "magnetic moments under pressure", "method": {"name": "r²SCAN, from cells of slightly less and more volume with the shape and atoms relaxed, at 0 K", "program": "dft", "known_error": "In our tests of r²SCAN on three strongly magnetic metals, the net moment's fall with pressure was within 12% of the measured one in two of them, but three times too small in YFe₂, and in 29 crystals whose d ln m/d ln V was 1 or more, another meta-GGA found no magnetic order in half, and typically differed by a factor of two in the rest."}, "notes": ["The remaining notes are on the crystal's structure and ground state.", "r²SCAN can give a metal moments that are too large, or that the real one lacks, and can choose the wrong order."], "values": {"log_moment_slope_with_log_volume": 1.81, "hydrostatic_bulk_modulus_GPa": 141}, "structure": {"cell": {"a": 3.025, "c": 9.217}, "sites": [["Sc", "1a", 0, 0, 0], ["Ti", "2g", 0, 0, 0.3371], ["Co", "1d", 0.5, 0.5, 0.5], ["Co", "2h", 0.5, 0.5, 0.1891]], "relaxed_in": "r²SCAN", "starting_structure": "a calculated one from the Open Quantum Materials Database"}, "ground_state": {"method": "r²SCAN", "program": "dft", "energy_above_hull_meV_per_atom": 0, "magnetic_order": "ferromagnetic"}, "notes_on_the_results": {"notes": ["With 2% less and more volume (steps of 0.02 in ln V), and the shape and atoms relaxed, in the same magnetic order, the pressure changes by +2.94 and −2.69 GPa, which is a bulk modulus of 141 GPa. Each 1% of volume changes a by 0.34% and c by 0.33%.", "The integral of the spin density's size, which is 0.99 μB per atom, changes by −3.59% when squeezed and by +3.65% when stretched, so d ln m/d ln V is 1.81. The net moment changes by +0.001 and −0.003 μB per formula unit."]}, "run_times": {"this_property": ["r²SCAN relaxation in a fixed cell, 5 runs (6 atoms, 1,014 k-points, spin-polarised): from 8 s (1 step) to 17 s (4 steps) on 16 vCPUs (AMD EPYC), summing to 64 s."]}}